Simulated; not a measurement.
{"formula": "VZn15", "space_group": "P-6m2", "property": "electric field gradients and quadrupole couplings", "method": {"name": "r²SCAN", "program": "dft", "known_error": "In our tests on 74 crystals, none a known magnet or with a U, 83 quadrupole couplings lay typically 10% from the measured ones, but small ones can be far off, and in four salts with nearly degenerate d orbitals Fe's Mössbauer splittings were mostly 1.6 to 3 times too large."}, "notes": ["The gradients are for atoms at rest. Vzz is the tensor's principal value of largest size. A coupling is the size of eQVzz/h, for the isotope's tabulated quadrupole moment Q (Stone, IAEA, INDC(NDS)-0833, 2021). A site's number counts its element's sites in the structure's order.", "The remaining notes are on the crystal's structure and ground state.", "r²SCAN can give a metal moments that are too large, or that the real one lacks, and can choose the wrong order."], "caution": "Some of these results are doubtful; see the notes after them.", "values": {"sites": {"V": {"Vzz_1e21_V_per_m2": -0.26, "asymmetry": 0.26, "Vzz_axis": "at right angles to c", "isotope": "51V", "quadrupole_coupling_size_MHz": 0.328, "highest_NQR_line_MHz": 0.07}, "Zn1": {"Vzz_1e21_V_per_m2": null}, "Zn2": {"Vzz_1e21_V_per_m2": -0.84, "asymmetry": 0.15, "isotope": "67Zn", "quadrupole_coupling_size_MHz": 2.48, "highest_NQR_line_MHz": 0.739}, "Zn3": {"Vzz_1e21_V_per_m2": -5.0, "asymmetry": 0.11, "isotope": "67Zn", "quadrupole_coupling_size_MHz": 14.7, "highest_NQR_line_MHz": 4.41}, "Zn4": {"Vzz_1e21_V_per_m2": -1.81, "asymmetry": 0.47, "isotope": "67Zn", "quadrupole_coupling_size_MHz": 5.33, "highest_NQR_line_MHz": 1.54}, "Zn5": {"Vzz_1e21_V_per_m2": -2.61, "asymmetry": 0.04, "isotope": "67Zn", "quadrupole_coupling_size_MHz": 7.7, "highest_NQR_line_MHz": 2.31}}}, "structure": {"cell": {"a": 5.522, "c": 8.606}, "sites": [["V", "1a", 0, 0, 0], ["Zn", "1b", 0, 0, 0.5], ["Zn", "2h", "1/3", "2/3", 0.2502], ["Zn", "3j", 0.5016, 0.4984, 0], ["Zn", "3k", 0.4996, 0.5004, 0.5], ["Zn", "6n", 0.8341, 0.1659, 0.2516]], "relaxed_in": "r²SCAN", "starting_structure": "a calculated one from the Alexandria database"}, "ground_state": {"method": "r²SCAN", "program": "dft", "energy_above_hull_meV_per_atom": 21, "magnetic_order": "antiferromagnetic"}, "notes_on_the_results": {"notes": ["In 10²¹ V/m², Vzz comes out as −0.3 (asymmetry 0.55) at Zn1. That isn't given as a value, since it changes much with the k-points.", "At V, a coarser mesh of k-points changes the gradient by 25%.", "By Löwdin's projections, V's d orbitals hold 4.36 electrons, and dxy + dx²−y² − (dxz + dyz)/2 − dz² is −0.03, with z along the axis of Vzz. These counts move charge from anions to cations, so they compare only between sites with like neighbours, and to about 0.03 electron. A positive imbalance makes Vzz more positive, but uneven p orbitals, which aren't counted, often outweigh it.", "At Zn2, Zn3, Zn4 and Zn5, a coarser mesh of k-points may change the gradient by up to a quarter, or by 0.04 × 10²¹ V/m² where it is small.", "The gradients are those of the magnetic state, whose order, uneven filling of the orbitals or slight distortion can give a site a gradient or an asymmetry that the structure's symmetry forbids. Where it makes a site's atoms differ, the largest is given. Vzz runs from −1.81 to −1.60 at Zn4. An NQR line leaves out the hyperfine field of that order, which would split it.", "The remaining notes are on the crystal's structure and ground state.", "A non-collinear magnetic order, of which none was calculated, is likely to be lower.", "In its magnetic order, a distortion strains the crystal by up to 0.5% and shifts atoms by up to 0.02 Å, which is averaged out in the structure that is given."]}, "run_times": {"this_property": ["r²SCAN single point with electric field gradients, 2 runs (32 atoms, spin-polarised): 1.9 min (135 k-points) and 3.3 min (240 k-points) on 16 vCPUs (AMD EPYC).", "r²SCAN single point (32 atoms, 480 k-points, spin-polarised): 7.0 min on 16 vCPUs (AMD EPYC).", "Together these used 3.3 vCPU-hours."]}}